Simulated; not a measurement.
{"step": "CH2CN* → CH2* + CN*", "face": "CoSi(100)", "about": "Part of a network of reactions for the thermal atomic layer deposition of CoSi on itself. The slab was cut from the crystal at rev-vdW-DF2's lattice (a = 4.419 Å), and is 7.5 Å thick, with its lowest 50% of atoms held and Co and Si outermost. In rev-vdW-DF2 it had the lowest surface energy, by only 1 to 3%, of 29 endings of 6 low-index faces that aren't polar, each in its smallest cell, at chemical potentials midway between those of the film's equilibria with its two neighbouring solids. In rev-vdW-DF2's tests of this slab with Cl, CO and an adatom, a finer k-mesh than the energies' moved an energy of adsorption by up to 0.008 eV (0.5%), a wider cell (where the site was the same) by 0.005 eV (0.3%), and more held layers by 0.01 eV (0.7%), where the percentages are of those energies' mean size. The clean slab has no moment in rev-vdW-DF2, but r²SCAN+rVV10 has a magnetic state that is 20 meV an atom lower, which isn't used.", "method": "Plane-wave PAW DFT in our DFT code. rev-vdW-DF2 made the structures and vibrations, from starts that learned potentials proposed, and r²SCAN+rVV10, optB88-vdW and RPBE are single points on those structures. optB88-vdW is close kin to rev-vdW-DF2, so their agreement shows little, and RPBE has no dispersion, so it binds large fragments too weakly. A star marks what is adsorbed. Each fragment is alone in its cell on a clean face, where a film that grows is crowded and rough. Energies are electronic, with no zero-point energy unless they say so. The slab is Co48Si48, with its lowest 48 atoms held, in a cell of 1.17 nm² by 22.5 Å, with a dipole correction. Its k-mesh is 2×2 shifted for structures and 3×3 for energies, which are extrapolated from a Gaussian smearing of 0.2 eV. Each energy had a search for lower electronic states. rev-vdW-DF2's also tested for a magnet, and the other methods have spin only where it found one. Wavenumbers are with the slab held still, so by the reduced mass the stretch of a bond to one of its atoms is too low, by up to about half where that atom is much the lighter. Reactants and products are each at their lowest found, and apart, from runs that aren't among those timed here. Atoms count as bonded within 1.22 times the sum of their covalent radii plus 0.1 Å, and hollows of different stacking aren't told apart.", "search": "The learned potential PET-MAD began 18 scans and 40 guesses with the bonds half made, and refined the lowest, which it also tried at 24 other places. Another learned potential climbed from 32 copies of the lowest tops. DFT tried 3 of the lowest paths, and a lower one may exist. Moves between sites and conformers are taken to be faster than the step. One calculator jumped between all these structures, which is the likely cause of any warning on its trajectory's energy.", "known_errors": ["Against 15 barriers of small molecules on Ru, Rh, Ir and NiAl, derived from measurements (three are those of functionals that match molecular beams, one of them RPBE), the mean absolute error was 0.41 eV (46% of the mean size) in rev-vdW-DF2, 0.50 (55%) in r²SCAN+rVV10, 0.35 (39%) in optB88-vdW and 0.16 (18%) in RPBE. On average rev-vdW-DF2 put the 7 from the gas 0.56 eV (77%) too low, the 5 splittings on the surface 0.29 eV (31%) too low and the 3 recombinations 0.28 eV (22%) too high. In rev-vdW-DF2, 29 differences between them of over 0.2 eV (0.87 on average) were 58% off, and 86% had the right sign. So rev-vdW-DF2 missed our pass mark (0.2 eV and 25%, with differences under 50% off and 85% right in sign). RPBE met it. Trends between faces are barely tested. No measured case had a halogen, a precursor or a large ligand, or was on Mo or a silicide.", "A random 162 steps were searched again on PET-MAD alone, about three times as hard and from another seed. In rev-vdW-DF2 its top was over 0.1 eV lower (about 14% of a typical barrier) in 24, and that much higher in 11. Only 10 of the lower ones were converged saddles that lead to the products, and those were at most 0.5 eV lower.", "As a test of the program alone, VASP made r²SCAN+rVV10 single points on the same structures for 1099 steps of smaller fragments without spin. Its barriers differed from our DFT code's by a mean 0.004 eV (0.6% of their mean size), and by at most 0.03."], "outcome": "The top is a saddle that was converged on DFT's forces, with a negative curvature along its mode. DFT relaxations from its two sides gave the structures before and after it. Those could stop at 0.05 eV/Å, so either may be a shelf and no true minimum.", "top_above_the_reactants_eV": {"rev-vdW-DF2": 0.95, "r²SCAN+rVV10": 0.83, "optB88-vdW": 1.01, "RPBE": 0.95, "range": "0.18 eV, 19% of their mean size (0.18 eV without RPBE)"}, "reaction_energy_eV": {"rev-vdW-DF2": 0.32, "r²SCAN+rVV10": 0.18, "optB88-vdW": 0.33, "RPBE": 0.3, "range": "0.15 eV, 53% of their mean size (0.15 eV without RPBE)", "signs": "agree"}, "rates": {"about": "By transition-state theory, at kT/h over the highest in free energy of the top and the two sides, with no tunnelling, diffusion or count of equivalent paths. Where two fragments meet, a constant is per site, and is to be multiplied by both coverages. The adsorbate's atoms vibrate harmonically on a rigid slab, with imaginary modes and those under 50 cm⁻¹ raised to that, which understates the entropy of what is loosely bound.", "°C": [200, 300, 400], "forward": {"rev-vdW-DF2_zero_point_change_to_the_top_eV": -0.05, "rev-vdW-DF2_prefactor_over_the_top_at_300_°C_per_s": "2.8e+12", "log10_rate_constant_per_s": {"rev-vdW-DF2": [2.8, 4.5, 5.7], "r²SCAN+rVV10": [4.1, 5.5, 6.6], "optB88-vdW": [2.2, 4.0, 5.2], "RPBE": [2.9, 4.6, 5.8], "range": [1.9, 1.5, 1.4], "range_without_RPBE": [1.9, 1.5, 1.4]}}, "backward": {"rev-vdW-DF2_zero_point_change_to_the_top_eV": 0.01, "rev-vdW-DF2_prefactor_over_the_top_at_300_°C_per_s": "4.2e+12", "log10_rate_constant_per_s": {"rev-vdW-DF2": [5.8, 7.0, 7.8], "r²SCAN+rVV10": [5.5, 6.8, 7.7], "optB88-vdW": [5.2, 6.5, 7.4], "RPBE": [5.6, 6.8, 7.7], "range": [0.6, 0.5, 0.4], "range_without_RPBE": [0.6, 0.5, 0.4]}}}, "in_rev-vdW-DF2": {"apart": {"CH2CN*": "C to 1 Co; N to 1 Co", "CH2*": "C to 1 Co and 1 Si", "CN*": "C to 1 Co and 1 Si; N to 1 Si"}, "along_the_path": {"before": {"eV_against_the_top_on_the_structures_mesh": -0.67, "parting_C1–C4_Å": 1.38, "bonded": "C to 1 Co; C to 1 Co and 1 Si; N to 1 Si"}, "top": {"eV_against_the_top_on_the_structures_mesh": 0.0, "parting_C1–C4_Å": 1.92, "bonded": "C to 1 Co and 1 Si (×2); N to 1 Si"}, "after": {"eV_against_the_top_on_the_structures_mesh": -0.25, "parting_C1–C4_Å": 2.5, "bonded": "C to 1 Co and 1 Si (×2)"}}, "at_the_top": {"bonds_to_the_slab_Å": {"C1–Si(s)": [1.93], "C1–Co(s)": [2.09], "C4–Co(s)": [1.76], "C4–Si(s)": [2.1], "N5–Si(s)": [1.95]}, "own_bonds_Å": {"C1–H2": 1.1, "C1–H3": 1.1, "C1–C4": 1.92, "C4–N5": 1.23}, "bader_charge_e": -1.5, "bader_charges_e": {"C1": -0.72, "H2": 0.07, "H3": 0.06, "C4": 0.49, "N5": -1.4}, "work_function_eV": {"clean": 4.79, "with_it": 4.88}, "d_band_centre_of_the_bonded_atoms_when_clean_eV": -1.05, "largest_move_of_a_slab_atom_Å": 0.21, "wavenumbers_cm-1": "272i 156 192 298 381 385 495 614 708 913 939 1338 1702 2983 3071", "structure_Å": "C1 0.00 0.00 1.70; H2 -0.61 -0.76 2.20; H3 0.40 0.75 2.38; C4 1.39 -1.31 1.47; N5 1.75 -2.36 1.99; Si(s) -0.92 0.67 0.14; Co(s) 1.20 -0.33 0.02; Si(s) 2.30 -2.66 0.14"}}, "run_times": ["a search for a fragment's poses with the learned potential PET-MAD (101 atoms): 595 s on 16 vCPUs (Intel Xeon).", "a search for a step's saddles with the learned potential PET-MAD (101 atoms): 471 s on 16 vCPUs (Intel Xeon).", "rev-vdW-DF2 search for a saddle and its ends in our DFT code, with the learned potential PET-MAD choosing the steps (101 atoms): 644 s on 16 vCPUs (AMD EPYC).", "rev-vdW-DF2 relaxation of a slab in our DFT code (96 atoms): 26 s on 16 vCPUs (AMD EPYC).", "rev-vdW-DF2 single point on a slab in our DFT code, with a search for lower electronic states, 3 runs (96 to 101 atoms): 20 to 2,616 s each on 16 vCPUs (AMD EPYC, Intel Xeon).", "r²SCAN+rVV10 single point on a slab in our DFT code, with a search for lower electronic states, 2 runs (96 to 101 atoms): 140 to 169 s each on 16 vCPUs (AMD EPYC).", "optB88-vdW single point on a slab in our DFT code, with a search for lower electronic states, 2 runs (96 to 101 atoms): 38 to 101 s each on 16 vCPUs (AMD EPYC, Intel Xeon).", "RPBE single point on a slab in our DFT code, with a search for lower electronic states, 2 runs (96 to 101 atoms): 33 to 48 s each on 16 vCPUs (AMD EPYC).", "searches for saddles and their ends with a learned potential, and not DFT (101 atoms): 24 s on one shared H100.", "rev-vdW-DF2 force constants of an adsorbate by finite differences in our DFT code (101 atoms): 470 s on 16 vCPUs (AMD EPYC)."]}